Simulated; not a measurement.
{"formula": "VMnRuAl", "space_group": "F-43m", "property": "optical response and colour of a metal", "method": {"name": "r²SCAN", "program": "dft", "known_error": "In our tests on 21 metals, its reflectance near 633 nm missed the measured one by 4 percentage points in the median, but by 19 to 28 in copper, TiN and AuAl₂, and in an earlier test by 38 in VN."}, "notes": ["The spectrum is that of independent particles, without local fields or spin–orbit coupling. The free electrons' damping isn't calculated, but taken as 0.1 eV. The transitions between bands are smeared by 0.1 eV, and their lifetimes, which would smooth peaks and dips, are left out.", "A reflectance is a flat surface's at normal incidence, and the colour is that of its mirror reflection in daylight. They and ε are means over polarisations. The film is free-standing and has that mean ε, and the sunlight is AM1.5G. The sphere is far smaller than the wavelength, and a value for a range is a mean over photon energy. The dip is the lowest clear local minimum from 390 to 750 nm, and its place is only rough.", "These are the figures of the magnetic order that is given, and can change much with that order. The plasma energy and colour can be far off if the moments are false.", "The lowest plasmon is taken as the first energy at which ε₁ rises through zero with an ε₂ under 2, or under 5 if that zero is sharp. The strongest peak of energy loss can lie far higher. Over 8 eV ε₁ often grazes zero, so the plasmon can be many eV wide, and another zero could have counted. Its energy hasn't been tested against measurement.", "The remaining notes are on the crystal's structure and ground state.", "r²SCAN can give a metal moments that are too large, or that the real one lacks, and can choose the wrong order."], "values": {"unscreened_plasma_energy_of_free_electrons_eV": 3.32, "lowest_plasmon_eV": 20.14, "interband_onset_eV": null, "reflectance_percent": {"450 nm": 53, "550 nm": 57, "633 nm": 58, "650 nm": 57}, "permittivity_at_633_nm": {"ε1": 13, "ε2": 34}, "dip_in_reflectance": {"wavelength_nm": 480, "reflectance_percent": 49}, "interband_ε2": {"0.5 eV": 25, "0.75 eV": 27, "1 eV": 34, "1.25 eV": 30, "1.5 eV": 34, "2 eV": 35, "3 eV": 29, "5 eV": 8.1}, "colour_CIELAB": {"L*": 80, "a*": 2, "b*": 5, "C*": 5}, "sunlight_absorbed_by_an_opaque_piece_percent": 43, "daylight_through_a_10_nm_film_percent": 16, "absorption_of_a_small_sphere_in_water_um2_per_um3": {"400 to 700 nm": 8.7, "700 to 1350 nm": 3.2}, "mean_interband_ε2_from_800_to_2500_nm": 31}, "structure": {"cell": {"a": 5.916}, "sites": [["V", "4a", 0, 0, 0], ["Mn", "4c", 0.25, 0.25, 0.25], ["Ru", "4d", 0.75, 0.75, 0.75], ["Al", "4b", 0.5, 0.5, 0.5]], "relaxed_in": "r²SCAN", "starting_structure": "a calculated one from the Open Quantum Materials Database"}, "ground_state": {"method": "r²SCAN", "program": "dft", "energy_above_hull_meV_per_atom": 86, "magnetic_order": "ferrimagnetic"}, "notes_on_the_results": {"notes": ["The mean ε₁ first rises through zero at 0.46 eV, but with an ε₂ of 35 that is too damped to count as a plasmon. The lowest zero that is sharp, or has little loss, is the plasmon at 20.14 eV.", "Up to 8 eV, the mean ε₂ of the transitions between bands has local peaks of 35 at 1.4 eV, 36 at 2.0 eV and 30 at 3.1 eV. It is already over 1 at 0.3 eV, the lowest energy that is looked at, so no onset is given. A clear window, in which it stays under 1 just above the plasmon, is looked for only where the plasmon lies under 5 eV.", "Between 0.5 and 5 eV, a small sphere of it in water absorbs with its most prominent peak at 2.51 eV, where its cross-section for each volume is 12 μm² per μm³ and ε is 4.8 + 20i. By 5 eV that cross-section has risen further, to 63. The sphere's plasmon needs ε₁ near −3.5 and a small ε₂."]}, "run_times": {"this_property": ["r²SCAN single point with independent-particle optics (4 atoms, 16×16×16 k-mesh, 57 bands, k·p interpolation between the k-points, spin-polarised): 80 s on 4 vCPUs (AMD EPYC)."]}}